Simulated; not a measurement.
{"material": "amorphous Zr₆₆Pd₂₁N₁₃", "nominal_atomic_percent": {"N": 13.0, "Pd": 21.0, "Zr": 66.0}, "how_its_cells_were_made": "The learned potential PET-MAD-S 1.6 cooled 6 melts of about 100 atoms (starting temperature 3500 to 3700 K) at 77 to 82 K/ps, with its pressure corrected to DFT's, to 45% of their starting temperature, and then to 300 K in a few ps. VASP, in r²SCAN at one k-point, without spin, then relaxed each glass's atoms and volume at 0 K. Springs keep nitrogen atoms from pairing while a cell is hot, so a real melt might lose that nitrogen as gas. So fast a quench leaves more disorder than a real glass has, and the composition may really crystallise or unmix.", "cell": "Number 2 of 6. One cell's values scatter about the glass's.", "atoms_in_the_cell": {"N": 14, "Pd": 21, "Zr": 67}, "structure": {"method": "A learned potential's quench, relaxed in r²SCAN by VASP.", "cubic_cell_side_angstrom": 12.458, "positions_angstrom": {"N": [[6.31, 10.86, 1.54], [3.53, 9.66, 2.91], [5.97, 4.1, 10.17], [8.71, 10.79, 12.0], [3.87, 3.67, 0.2], [11.95, 9.69, 4.79], [11.34, 10.64, 10.65], [1.11, 3.3, 6.26], [4.67, 0.91, 3.45], [8.7, 4.28, 9.69], [1.82, 8.93, 0.89], [11.38, 4.68, 9.53], [5.51, 8.08, 4.93], [6.76, 1.36, 7.18]], "Pd": [[11.2, 10.46, 1.66], [10.18, 5.99, 0.28], [12.43, 1.62, 10.65], [7.12, 3.18, 3.94], [10.4, 11.94, 6.94], [3.49, 11.43, 6.82], [2.44, 5.69, 9.3], [9.75, 6.66, 6.94], [0.39, 9.17, 8.18], [4.88, 12.07, 11.28], [9.94, 1.09, 9.11], [7.93, 1.97, 0.49], [8.72, 6.79, 2.7], [1.05, 0.42, 4.24], [6.13, 10.58, 9.34], [2.05, 0.9, 8.72], [2.02, 6.03, 3.77], [4.76, 8.18, 12.05], [10.35, 1.28, 1.59], [8.35, 0.8, 3.45], [7.32, 7.52, 10.78]], "Zr": [[8.69, 1.76, 6.04], [4.3, 2.94, 4.0], [1.04, 10.75, 6.04], [7.34, 2.55, 9.04], [0.43, 7.66, 5.16], [7.79, 11.98, 7.84], [11.73, 8.41, 10.53], [8.23, 10.85, 5.02], [3.25, 1.81, 1.45], [2.17, 7.82, 11.24], [7.55, 4.51, 11.63], [2.78, 1.86, 6.41], [4.27, 3.79, 8.78], [11.01, 11.73, 4.21], [2.56, 7.95, 7.73], [5.25, 6.71, 6.73], [8.89, 4.12, 1.88], [3.36, 8.55, 4.82], [5.85, 3.35, 6.47], [10.24, 3.18, 10.9], [1.21, 3.13, 3.96], [5.75, 9.4, 3.05], [12.23, 6.38, 8.26], [5.6, 9.86, 6.41], [6.0, 0.47, 1.85], [2.55, 5.03, 6.21], [7.7, 7.95, 5.11], [5.24, 2.31, 11.43], [9.31, 10.18, 9.96], [12.06, 1.58, 6.4], [4.6, 5.37, 11.38], [5.01, 8.15, 9.35], [6.65, 6.9, 1.03], [7.78, 8.35, 8.1], [12.24, 11.75, 9.09], [3.35, 7.61, 1.84], [0.62, 10.33, 12.07], [0.08, 5.36, 11.28], [6.63, 10.07, 12.06], [2.25, 0.3, 11.39], [9.67, 6.28, 10.03], [7.08, 5.38, 8.59], [10.63, 2.7, 3.84], [10.58, 12.19, 11.89], [5.93, 0.49, 5.28], [10.59, 9.36, 6.61], [8.54, 5.07, 5.06], [7.79, 0.26, 10.95], [10.39, 8.68, 3.53], [2.35, 4.8, 1.37], [0.61, 0.17, 1.61], [3.41, 11.72, 3.8], [11.63, 5.45, 2.92], [9.49, 8.66, 0.16], [8.51, 11.11, 1.81], [0.6, 3.47, 8.5], [5.63, 3.99, 1.53], [12.33, 3.13, 0.91], [0.08, 7.58, 1.06], [11.86, 4.7, 5.81], [10.01, 3.93, 7.95], [3.44, 10.54, 0.84], [1.11, 9.73, 3.02], [2.31, 3.17, 11.17], [4.95, 0.68, 8.47], [2.96, 10.51, 9.61], [5.42, 6.15, 3.81]]}}, "density": {"method": "The volume that VASP's r²SCAN gave after the learned potential's quench.", "known_error": "Against 31 measured amorphous metals it was 3% high on average, and its root-mean-square error in a change was 9%.", "g_per_cm3": 7.34}, "resistivity": {"method": "Calculated by the Kubo–Greenwood formula, in r²SCAN without spin, by our plane-wave PAW DFT code, at 500 eV on a shifted 3×3×3 mesh. The formula's delta function is broadened to a half-width of 0.1 eV at 1/e of its height. The conductivity is averaged over the axes. The structure is VASP's relaxed one, with no thermal motion, so the temperature enters only by the Fermi function. Spin–orbit coupling, localisation beyond the cell, and a real sample's impurities, voids and surfaces are left out.", "known_error": "It narrowly missed our bar on 93 measured amorphous metals with under 40% of Mn, Fe and Co. It was about 10% low on average, and the root-mean-square error of the logarithm was 26% (32% among films), against 53% for one constant. By a split made afterwards, the 71 that are based on transition metals give 21% against 28%, with 83% of clearly different pairs in the right order, where our bar is 85%. All ten that measure over 300 µΩ cm came out at 0.4 to 0.7 of that. Only one of the 93 held nitrogen, and none was a boride or phosphide of an early transition metal.", "at_300_k_microohm_cm": 193.0, "at_other_broadenings_microohm_cm": {"0.05 eV": 204.0, "0.2 eV": 192.0, "0.4 eV": 186.0}, "notes_on_the_results": {"cautions": ["Among the checked alloys that were calculated at 100 to 200 µΩ cm, one constant did as well as this method (22%), so a small difference from another such alloy may not be real."]}}, "density_of_states": {"method": "Our sums over the same levels, in r²SCAN without spin, by our plane-wave PAW DFT code, each broadened by exp(−x²/s²) with s = 0.15 eV, and counting both spins.", "known_error": "It wasn't checked against measurements. A measured Sommerfeld coefficient is larger than the bare one, by the electrons' coupling to vibrations and spins.", "at_the_fermi_level_per_ev_and_atom": 0.79}, "run_times": ["r²SCAN ground state and Kubo–Greenwood sums in our DFT code (102 atoms): 343 s on 16 vCPUs (AMD EPYC)."]}